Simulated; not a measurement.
{"formula": "Ti2Pd9In", "space_group": "P4/mmm", "property": "plasma frequency and Fermi velocity", "method": {"name": "r²SCAN", "program": "The DFT code and BoltzTraP2 26.3.1", "known_error": "In our tests on 28 metals, its plasma frequencies missed the measured ones by 13% in the median and were mostly too high, most of all in the magnets Fe and FeSn, at 1.7 and 2.6 times the measured."}, "notes": ["BoltzTraP2 interpolated the bands from 300 irreducible k-points. The sums over the Fermi surface are at 300 K, without spin–orbit coupling. The plasma frequency is Drude's, unscreened. All electrons are taken to have one mean free path λ, which isn't calculated. Correlations that make electrons heavier are left out."], "structure": {"cell": {"a": 3.926, "c": 11.805}, "sites": [["Ti", "2g", 0, 0, 0.3323], ["Pd", "1c", 0.5, 0.5, 0], ["Pd", "2e", 0, 0.5, 0.5], ["Pd", "2h", 0.5, 0.5, 0.3375], ["Pd", "4i", 0, 0.5, 0.1764], ["In", "1a", 0, 0, 0]], "relaxed_in": "r²SCAN", "starting_structure": "a calculated one from the Alexandria database"}, "values": {"plasma_frequency_eV": 2.67, "rms_fermi_velocity_1e5_m_per_s": 3.78, "resistivity_times_mean_free_path_1e-16_ohm_m2": 29.9, "lowest_plasma_frequency_eV": 2.18, "highest_plasma_frequency_eV": 2.88, "resistivity_times_mean_free_path_along_best_axis_1e-16_ohm_m2": 25.9, "resistivity_times_mean_free_path_along_worst_axis_1e-16_ohm_m2": 43.5}, "ground_state": {"method": "r²SCAN", "program": "dft", "energy_above_hull_meV_per_atom": 0, "magnetic_order": "none"}, "notes_on_the_results": {"notes": ["The plasma frequency is 2.88 eV in the ab plane and 2.18 along c, with a root mean square of 2.67. On their own k-mesh, these sums have 0.29 states per eV and atom at the Fermi level.", "The resistivity times λ is 25.9 × 10⁻¹⁶ Ω m² in the ab plane and 43.5 along c, with a harmonic mean of 29.9."]}, "run_times": {"this_property": ["r²SCAN single point with band energies (12 atoms, 256 k-points, bands at 56 k-points): 44 s on 4 vCPUs (Intel Xeon).", "r²SCAN single point with band energies, 4 runs (12 atoms, 256 k-points): from 18 s (bands at 126 k-points) to 50 s (bands at 320 k-points) on 16 vCPUs (Intel Xeon), summing to 2.2 min.", "BoltzTraP2, band interpolation and Boltzmann transport, 3 runs (12 atoms, 9 bands): from 3 s (56 irreducible k-points) to 5 s (300 irreducible k-points) on 4 vCPUs (Intel Xeon), summing to 12 s.", "Together these used 39 vCPU-minutes."]}}